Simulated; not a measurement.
{"formula": "GaAlN2", "space_group": "P3m1", "property": "surface energy and band edges", "of": {"face": "(0 0 0 1)", "terminations": ["N, with Al at 0.58 Å beneath it as cut", "Ga, with N at 0.66 Å beneath it as cut"]}, "method": {"name": "r²SCAN on a slab", "program": "dft"}, "notes": ["The cut breaks 11.7 Ga–N (1.96 Å) bonds per nm², for the two new faces together.", "The slab's two sides differ, so its energy and stress are their means, and any pair of numbers is in the order of the terminations.", "The slab is bare and stoichiometric. A learned potential (PET-OMat) chose its cut.", "The remaining notes are on the crystal's structure and ground state.", "The gap in r²SCAN is typically 20 to 30% too narrow, by our tests."], "caution": "Some of these results are doubtful; see the notes after them.", "structure": {"cell": {"a": 3.143, "c": 5.093}, "sites": [["Ga", "1a", 0, 0, 0], ["Al", "1b", "1/3", "2/3", 0.498], ["N", "1a", 0, 0, 0.3851], ["N", "1b", "1/3", "2/3", 0.8698]], "relaxed_in": "r²SCAN", "starting_structure": "a calculated one from the Materials Project", "slab": {"atoms": 16, "thickness_A": 20.4, "surface_cell": {"a": 3.14, "b": 3.14, "gamma": 120.0}}}, "values": {"mean_surface_energy_J_per_m2": null, "ionisation_energy_eV": null, "electron_affinity_eV": null}, "ground_state": {"method": "r²SCAN", "program": "dft", "energy_above_hull_meV_per_atom": 8, "magnetic_order": "none"}, "notes_on_the_results": {"notes": ["As cut, the slab has an electric field inside, from a polar cut or from charge that passes between its sides, and it wasn't relaxed. Another termination of this face needn't have one. Such a field tilts a slab's levels, and makes its energy depend on its thickness. So its figures are unreliable, and none is given as a value."], "on_the_method": {"known_error": "None applies, since it gives no value."}}, "run_times": {"this_property": ["The learned potential PET-OMat, first guess at the structure, which DFT may not use (4 atoms): 18 s on 4 vCPUs (Intel Xeon).", "The learned potential PET-OMat, screening and relaxations of candidate slabs, 4 runs (at most 128 atoms): from 28 s (1 face) to 3.0 min (12 faces) on 16 vCPUs (AMD EPYC), summing to 5.3 min.", "r²SCAN single point, 13 runs: from 3 s (4 atoms, 256 k-points) to 50 s (4 atoms, 4,860 k-points) on 4 vCPUs, summing to 4.5 min.", "r²SCAN single point, 7 runs (cell with vacuum): from 11 s (16 atoms, 324 k-points) to 6.3 min (40 atoms, 180 k-points) on 16 vCPUs, summing to 11 min.", "r²SCAN relaxation in a fixed cell, 2 runs (cell with vacuum, 5 steps): 38 s (24 atoms, 24 k-points) and 38 s (28 atoms, 12 k-points) on 4 vCPUs (Intel Xeon).", "r²SCAN relaxation in a fixed cell, 5 runs (cell with vacuum): from 18 s (44 atoms, 12 k-points, 4 steps) to 1.8 min (40 atoms, 84 k-points, 7 steps) on 16 vCPUs (AMD EPYC), summing to 3.4 min.", "r²SCAN single point with band energies, 2 runs (cell with vacuum): 32 s (32 atoms, 28 k-points, bands at 37 k-points) and 48 s (44 atoms, 16 k-points, bands at 38 k-points) on 16 vCPUs (AMD EPYC).", "r²SCAN single point with band energies, 2 runs (4 atoms, bands at 1 k-point): 4 s (144 k-points) and 4 s (196 k-points) on 4 vCPUs (AMD EPYC).", "HSE06 single point (4 atoms, 144 k-points): 5 s on 16 vCPUs (Intel Xeon).", "HSE06 single point, 3 runs (cell with vacuum): from 65 s (24 atoms, 12 k-points) to 8.5 min (28 atoms, 28 k-points) on 16 vCPUs (AMD EPYC), summing to 11 min.", "Together these used 9.1 vCPU-hours.", "These runs were for 4 cuts of its faces together."]}}